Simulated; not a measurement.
{"formula": "Ni2Bi3Te", "space_group": "C2/m", "property": "electric field gradients and quadrupole couplings", "method": {"name": "r²SCAN", "program": "our DFT code", "known_error": "In our tests on 74 crystals, 83 quadrupole couplings of various elements lay typically 10% from the measured ones, and within 25% four times in five, though small ones can be far off."}, "notes": ["The gradients are for atoms at rest. Vzz is the tensor's principal value of largest size. A coupling is the size of eQVzz/h, for the isotope's tabulated quadrupole moment Q (Stone, IAEA, INDC(NDS)-0833, 2021, and for Bi arXiv:2503.19488). A site's number counts its element's sites in the structure's order. The gradients are calculated with harder PAW data than usual, which can change the gradients at elements other than Bi by about a tenth.", "Spin–orbit coupling is left out, which can move the gradients at and beside Bi and Te. In our tests it moved some heavy elements' by next to nothing, and Bi's in Bi₂Se₃ by over half."], "caution": "Some of these results are doubtful; see the notes after them.", "values": {"sites": {"Ni1": {"Vzz_1e21_V_per_m2": 1.8, "asymmetry": 0.9, "isotope": "61Ni", "quadrupole_coupling_size_MHz": 7.04, "highest_NQR_line_MHz": 3.97}, "Ni2": {"Vzz_1e21_V_per_m2": -0.81, "asymmetry": 0.44, "isotope": "61Ni", "quadrupole_coupling_size_MHz": 3.17, "highest_NQR_line_MHz": 1.64}, "Bi1": {"Vzz_1e21_V_per_m2": 49.0, "asymmetry": 0.53, "Vzz_axis": "at 78° to its shortest bond (to Ni)", "isotope": "209Bi", "quadrupole_coupling_size_MHz": 500, "highest_NQR_line_MHz": 81.4}, "Bi2": {"Vzz_1e21_V_per_m2": 12.6, "asymmetry": 0.45, "Vzz_axis": "at 68° to its shortest bond (to Ni)", "isotope": "209Bi", "quadrupole_coupling_size_MHz": 128, "highest_NQR_line_MHz": 21.0}, "Bi3": {"Vzz_1e21_V_per_m2": 46.3, "asymmetry": 0.27, "Vzz_axis": "at 84° to its shortest bond (to Ni)", "isotope": "209Bi", "quadrupole_coupling_size_MHz": 472, "highest_NQR_line_MHz": 78.2}, "Te": {"Vzz_1e21_V_per_m2": 23.6, "asymmetry": 0.35}}}, "structure": {"cell": {"a": 16.019, "b": 3.932, "c": 11.437, "beta": 126.48}, "sites": [["Ni", "4i", 0.2243, 0, 0.0565], ["Ni", "4i", 0.2458, 0, 0.5725], ["Bi", "4i", 0.1467, 0, 0.7703], ["Bi", "4i", 0.4213, 0, 0.0744], ["Bi", "4i", 0.4063, 0, 0.5614], ["Te", "4i", 0.181, 0, 0.2482]], "relaxed_in": "r²SCAN", "starting_structure": "a calculated one from the Alexandria database"}, "ground_state": {"method": "r²SCAN", "program": "our DFT code", "energy_above_hull_meV_per_atom": 79, "magnetic_order": "none"}, "notes_on_the_results": {"notes": ["By Löwdin's projections, Bi1's p orbital along the axis of Vzz holds 0.90 electrons, and the two across it 1.10 each on average; Bi2's p orbital along the axis of Vzz holds 1.04 electrons, and the two across it 1.07 each on average; Bi3's p orbital along the axis of Vzz holds 0.92 electrons, and the two across it 1.14 each on average. These counts move charge from anions to cations, so they compare only between sites with like neighbours, and to about 0.03 electron. In our tests such counts followed large changes of a gradient, but not always those of about 10%.", "The gradient at Ni1 and Ni2 is less sure than the known error says. In our repeats of gradients over 0.3 × 10²¹ V/m² that passed our other checks, our DFT code's and VASP's sizes differed by over a quarter at 17 of 48 sites of Ni and 12 of 44 of Ir, against 4% of all others.", "At Ni1, Ni2 and Te, a coarser mesh of k-points may change the gradient by up to a quarter, or by 0.04 × 10²¹ V/m² where it is small.", "Where the asymmetry is near 1, Vzz's sign and axis say little."]}, "run_times": {"this_property": ["Our DFT code, r²SCAN single point with electric field gradients, 2 runs (12 atoms, 800 eV cutoff): 39 s (324 k-points) and 2.2 min (735 k-points) on 16 vCPUs.", "Our DFT code, r²SCAN single point (12 atoms, 324 k-points): 27 s on 16 vCPUs (Intel Xeon).", "Together these used 53 vCPU-minutes."]}}